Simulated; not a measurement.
{"formula": "RbBrCl", "space_group": "I4/mmm", "property": "Bader charges", "method": {"name": "r²SCAN+rVV10, with Bader's analysis of the density", "program": "our DFT code", "known_error": "In our tests on over 100 crystals, our DFT code's and VASP's mean charges of an element differed by 0.01 e in the median, and by about 0.3 e at most, in perchlorates, where our DFT code's match a calculation with all the electrons."}, "notes": ["A Bader charge is not an oxidation state: in a salt it's usually smaller, and in an alloy it also counts how the atoms share the space.", "Our own script averages the atoms' charges, and gives any maximum of the density on a bond between two like atoms of a non-metal or metalloid to those atoms.", "The remaining notes are on the crystal's structure and ground state.", "The gap of a halide in r²SCAN+rVV10 is typically 25 to 35% too narrow, by our tests."], "structure": {"cell": {"a": 4.467, "c": 21.244}, "sites": [["Rb", "4e", 0, 0, 0.1557], ["Br", "4e", 0, 0, 0.4426], ["Cl", "4e", 0, 0, 0.3097]], "relaxed_in": "r²SCAN+rVV10", "starting_structure": "a calculated one, made by putting other elements into a structure from the Materials Project or the Crystallography Open Database and relaxing it with the learned potential PET-OMat"}, "values": {"mean_charges_e": {"Rb": 0.86, "Br": -0.15, "Cl": -0.71}, "mean_basin_volumes_Å3": {"Rb": 28.0, "Br": 39.0, "Cl": 33.9}}, "ground_state": {"method": "r²SCAN+rVV10", "program": "our DFT code", "energy_above_hull_meV_per_atom": 21, "magnetic_order": "none"}, "notes_on_the_results": {"notes": ["The basins leave out 5% of the cell, where the density is under 0.001 electrons per bohr³."]}, "run_times": {"this_property": ["Our DFT code, r²SCAN+rVV10 single point with Bader charges (6 atoms, 243 k-points): 23 s on 4 vCPUs (Intel Xeon)."]}}